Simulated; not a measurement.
{"formula": "EuSnTeO6", "space_group": "P312", "property": "lattice thermal conductivity", "of": {"temperature_K": 300}, "method": {"name": "the phonons' Boltzmann equation with three-phonon, four-phonon and isotope scattering but none by electrons or spins, and wave-like tunnelling between branches, on forces from r²SCAN", "program": "The DFT code, phono3py 4.13 and FourPhonon 1.3, with our own scripts for the force constants", "known_error": "In our test on six metals, against the lattice's part in published calculations that have the electrons' scattering, three came within 15% and three were about 2 to 4 times too high, and four carbides and nitrides that we checked for their high values were 4 to 9 times too high."}, "notes": ["The crystal is taken as perfectly ordered, and any mixing of its elements on one kind of site, as in a solid solution, would usually lower the conductivity, and greatly if their masses differ widely.", "The conductivity is a mean over directions, for the perfect lattice as it is at 0 K, whether or not that survives to this temperature.", "The force constants were fitted to the forces in 78 randomly displaced supercells, without the long-range forces of Born charges, which need a gap.", "In r²SCAN the crystal has no gap, or one of under 0.1 eV. Heat that electrons carry, which is most of a good metal's, is left out, and so is their scattering of phonons. In our test, InAs, InSb and black phosphorus, whose calculated gaps are under 0.1 eV, came within 13% of their measured conductivities. Cu, TiC and θ-TaN came within 15% of the lattice's part in published calculations that have that scattering, but W was 4 times as high. Al was about 2 to 3.5 times as high as published even without it. TiN, HfN, TaC and NbC, which were checked for their high values, were 4 to 9 times as high as published lattice parts.", "The strongest bonds set the cubic forces' share, which says little of a loosely held atom.", "The carriers' medians are weighted by the heat that each mode carries, and that of the free path needn't be the product of the other two. These medians follow whichever modes still carry the heat, so more scattering can raise them.", "Branches are counted from the lowest at each wavevector.", "The phonons' mesh has 1,331 wavevectors, and a listed mode's share of the heat is that of all its equivalent wavevectors together. The modes nearest Γ also stand for the longer waves that the mesh misses, so their shares, and those of the lowest frequencies, depend on the mesh.", "Tunnelling between branches is in the conductivity, and is left out of the shares of the heat and of the medians.", "The heat capacity and the diffusivity too are the vibrations' alone.", "The supercells' electrons are smeared by 0.2 eV, which weakens any anomaly that comes from the Fermi surface.", "Wavevectors q are in the reciprocal axes of the conventional cell.", "The values leave out spin–orbit coupling.", "The remaining notes are on the crystal's structure and ground state.", "r²SCAN can make the volume of a compound of divalent Eu 5% too small.", "r²SCAN can choose the wrong magnetic order in a metal."], "caution": "Some of these results are doubtful; see the notes after them.", "structure": {"cell": {"a": 5.349, "c": 5.229}, "sites": [["Eu", "1a", 0, 0, 0], ["Sn", "1d", "1/3", "2/3", 0.5], ["Te", "1f", "2/3", "1/3", 0.5], ["O", "6l", 0.3803, 0.0163, 0.7109]], "relaxed_in": "r²SCAN", "starting_structure": "a calculated one from the Alexandria database"}, "values": {"conductivity_W_per_m_K": 5.6, "conductivity_by_axis_W_per_m_K": {"a": 6.4, "b": 6.4, "c": 3.9}, "isotopically_pure_conductivity_W_per_m_K": 5.6, "conductivity_in_100_nm_grains_W_per_m_K": 3.9, "conductivity_by_axis_within_one_100_nm_grain_W_per_m_K": {"a": 4.5, "b": 4.5, "c": 2.6}, "frequency_below_which_heat_is_carried_in_100_nm_grains_cm-1": {"50%": 69, "90%": 200}, "percent_of_heat_by_the_lowest_three_branches_in_100_nm_grains": 72, "lattice_thermal_diffusivity_mm2_per_s": 2.5, "isochoric_heat_capacity_MJ_per_m3_K": 2.24, "heat_carriers": {"median_free_path_nm": 31, "median_speed_km_per_s": 2.6, "median_lifetime_ps": 13, "percent_of_heat_capacity_that_carries_half_the_heat": 1.5}, "frequency_below_which_heat_is_carried_cm-1": {"50%": 62, "90%": 158}, "percent_of_heat_by_frequency_cm-1": {"0 to 50": 36, "50 to 100": 45, "100 to 150": 8, "150 to 200": 4, "200 to 250": 2, "250 to 300": 3, "over 300": 2}, "percent_of_heat_by_branch": {"1": 23, "2": 25, "3": 32, "4": 3, "5": 2, "6": 2, "7 to 27": 13}, "modes_that_carry_the_most_heat": [{"branch": 3, "at": "q = (1/11, 0, 0)", "equivalent_wavevectors": 6, "frequency_cm-1": 39, "speed_km_per_s": 5.8, "lifetime_ps": 39, "percent_of_heat": 6.5}, {"branch": 3, "at": "q = (1/11, 0, 1/11)", "equivalent_wavevectors": 12, "frequency_cm-1": 46, "speed_km_per_s": 5.3, "lifetime_ps": 17, "percent_of_heat": 4.0}, {"branch": 3, "at": "q = (0, 0, 1/11)", "equivalent_wavevectors": 2, "frequency_cm-1": 24, "speed_km_per_s": 4.0, "lifetime_ps": 120, "percent_of_heat": 3.1}, {"branch": 1, "at": "q = (1/11, 0, 1/11)", "equivalent_wavevectors": 12, "frequency_cm-1": 23, "speed_km_per_s": 2.6, "lifetime_ps": 49, "percent_of_heat": 2.7}, {"branch": 2, "at": "q = (1/11, 0, 1/11)", "equivalent_wavevectors": 12, "frequency_cm-1": 25, "speed_km_per_s": 3.1, "lifetime_ps": 30, "percent_of_heat": 2.5}, {"branch": 3, "at": "q = (1/11, 1/11, 0)", "equivalent_wavevectors": 6, "frequency_cm-1": 66, "speed_km_per_s": 5.3, "lifetime_ps": 19, "percent_of_heat": 1.9}, {"branch": 3, "at": "q = (1/11, 0, 2/11)", "equivalent_wavevectors": 12, "frequency_cm-1": 60, "speed_km_per_s": 4.4, "lifetime_ps": 15, "percent_of_heat": 1.8}, {"branch": 3, "at": "q = (2/11, 0, 1/11)", "equivalent_wavevectors": 12, "frequency_cm-1": 77, "speed_km_per_s": 4.5, "lifetime_ps": 14, "percent_of_heat": 1.8}], "heat_capacity_weighted_anharmonic_linewidth_percent_of_frequency": 1.9, "cubic_forces_at_classical_thermal_displacements_percent_of_harmonic": 17, "four_phonon_percent_of_heat_carrying_phonons_scattering": 5, "tunnelling_percent_of_conductivity": 3}, "ground_state": {"method": "r²SCAN", "program": "dft", "energy_above_hull_meV_per_atom": 55, "magnetic_order": "antiferromagnetic", "kind_of_order_is_decided_in_this_method": false}, "notes_on_the_results": {"notes": ["The forces are those of the antiferromagnetic state that was calculated, at 0 K. Its spins then have less symmetry than the crystal, so the fit averages the force constants over their domains, and misses the harmonic forces by 2.1%. Heat that the spins carry is left out, and so is their scattering of phonons. That scattering would lower the lattice's part, above all where the spins are disordered.", "The conductivity would be 5% higher without four-phonon scattering, and unchanged in the relaxation-time approximation.", "Our own correction for the longest sound waves, which phono3py's mesh samples poorly, gives 10% of the conductivity.", "The grains' walls are taken to scatter every phonon. The conductivity in grains includes 0.18 W/(m K) of tunnelling, which was calculated again with the walls' scattering added to the modes' widths. The values by axis within one grain include tunnelling.", "Tunnelling isn't calculated again for the mean values without four-phonon scattering and with one isotope of each element, but is held at 0.18 W/(m K).", "By the fitted force constants, the lowest optical mode at Γ is 110 cm⁻¹, moving the atoms mostly perpendicular to c, with 69% of its kinetic energy on Eu, 11% on Sn and 11% on Te; and the lowest mode of the waves that double the cell, at L, is 40 cm⁻¹, moving the atoms mostly perpendicular to c, with 59% of its kinetic energy on Eu, 18% on Sn, 13% on Te and 11% on O. A mode can be low because its atoms are heavy, so these shares needn't show which atom is held most loosely.", "A separate calculation of its harmonic spectrum, by frozen waves, found no imaginary mode at its own wavevectors.", "The remaining notes are on the crystal's structure and ground state.", "The magnetic order is undecided, since the lowest states are too close to rank with confidence.", "r²SCAN puts europium's filled 4f states too high, which often closes a gap. In that functional the crystal's electrons nearly fill whole bands, so the real one may well be a semiconductor.", "Spin–orbit coupling takes the ground state's density of states at the Fermi level from 0.34 to 0.72 per eV per atom. So large a change may come from a sharp peak, and is then unreliable."]}, "run_times": {"this_property": ["Drawing of randomly displaced supercells: 2 s on 4 vCPUs (AMD EPYC).", "r²SCAN single point, 82 runs (spin-polarised): from 95 s (72 atoms, 24 k-points) to 14 min (90 atoms, 24 k-points) on 16 vCPUs, summing to 6.9 h.", "phono3py and FourPhonon, phonon Boltzmann transport with three-phonon scattering and randomly sampled four-phonon processes, after a fit of force constants to given forces (9 atoms, 1,331 three-phonon q-points): 5.1 min on 16 vCPUs (AMD EPYC).", "Together these used 111 vCPU-hours."]}}